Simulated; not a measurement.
{"formula": "SnTe", "space_group": "Pnma", "property": "quasiparticle band gap", "method": {"name": "G₀W₀ from HSE06, without phonons or spin–orbit coupling, but for the values that name the coupling", "program": "dft", "known_error": "In our tests on six crystals whose gaps in r²SCAN are too narrow to start from, G₀W₀ from HSE06 without spin–orbit coupling was 0.1 to 0.5 eV wider than the measured gap."}, "notes": ["For the gap with spin–orbit coupling, each band edge is moved as the coupling moves it in r²SCAN.", "The DFT code gives the quasiparticle levels, and our own scripts extrapolate them in plane waves and k-points and interpolate them onto a denser mesh of k-points.", "Coordinates of k are in the reciprocal axes of the conventional cell."], "structure": {"cell": {"a": 12.256, "b": 4.429, "c": 4.748}, "sites": [["Sn", "4c", 0.12, 0.25, 0.0922], ["Te", "4c", 0.358, 0.25, 0.0112]], "relaxed_in": "r²SCAN+rVV10", "starting_structure": "a calculated one from the Open Quantum Materials Database"}, "values": {"band_gap_eV": 0.66, "gap_type": "indirect", "valence_top_at": "near k = (0, 0, 0.38)", "conduction_bottom_at": "Γ", "least_direct_gap_eV": 1.06, "least_direct_gap_at": "near k = (0.1, 0, 0.4)", "numerical_error_eV": 0.06, "quasiparticle_weight_at_valence_top": 0.78, "quasiparticle_weight_at_conduction_bottom": 0.79, "gap_between_the_same_states_in_HSE06_eV": 0.48, "gap_between_the_same_states_with_bare_exchange_eV": 3.8, "band_gap_with_spin_orbit_eV": 0.56, "conduction_bottom_with_spin_orbit_at": "near k = (0, 0, 0.1)", "least_direct_gap_with_spin_orbit_eV": 0.95}, "measured": ["Measured on SnTe (Fm-3m): band gap 0.3 eV (0 K).", "Measured on SnTe (rock-salt, Fm-3m): band gap 0.3 eV (0 K, direct).", "Measured on SnTe (phase not stated): band gap 0.3 eV (4.2 K, direct, band order inverted at L).", "Measured on SnTe (rock salt, Fm-3m): band gap 0.18 eV.", "Measured on SnTe (NaCl type, Fm-3m): band gap 0.18 eV (at L)."], "ground_state": {"method": "r²SCAN+rVV10", "program": "dft", "energy_above_hull_meV_per_atom": 13, "band_gap_eV": 0.28, "band_gap_with_spin_orbit_eV": 0.2, "magnetic_order": "none"}, "notes_on_the_results": {"notes": ["On 64 k-points, with the screening and the empty bands cut off at 100 eV, G₀W₀'s gap is an unconverged 0.50 eV. Extrapolating the mesh, from 32 and 64 points, changes that by +0.01 eV. Extrapolating the basis, by runs with harder PAW files and cutoffs of up to 260 eV on a coarser mesh, and by a remainder that is fitted to higher cutoffs in small cells, changes it by +0.15 eV. An edge lies between the mesh's points, where the correction is interpolated. The numerical error is about ±0.06 eV, mostly from the basis.", "The remaining notes are on the crystal's structure and ground state.", "The crystal lies 13 meV per atom above another structure of this formula, a measured one (COD 4031692) in space group Fm-3m."]}, "run_times": {"this_property": ["G₀W₀@HSE06 quasiparticle energies with their ground state, 4 runs (8 atoms): from 31 s (4 k-points, 706 bands, 105 eV screening cutoff) to 2.2 min (4 k-points, 2,529 bands, 260 eV screening cutoff) on 16 vCPUs (AMD EPYC), summing to 4.6 min.", "G₀W₀@HSE06 quasiparticle energies with their ground state (8 atoms, 64 k-points, 645 bands, 100 eV screening cutoff): 1.9 min on 60 vCPUs (Intel Xeon).", "G₀W₀@HSE06 quasiparticle energies with their ground state (8 atoms, 4 k-points, 645 bands, 100 eV screening cutoff): 38 s on 4 vCPUs (AMD EPYC).", "r²SCAN+rVV10 single point with band energies, 2 runs (8 atoms, 100 k-points): 12 s (bands at 4 k-points) and 14 s (bands at 21 k-points) on 4 vCPUs (AMD EPYC).", "r²SCAN single point, 2 runs (8 atoms): 8 s (40 k-points) and 15 s (168 k-points) on 4 vCPUs (AMD EPYC).", "r²SCAN single point with band energies (8 atoms, 100 k-points, bands at 121 k-points): 8 s on 16 vCPUs (AMD EPYC).", "r²SCAN single point with band energies, 4 runs (8 atoms, 100 k-points): from 12 s (bands at 26 k-points) to 14 s (bands at 10 k-points) on 4 vCPUs, summing to 50 s.", "r²SCAN+SOC single point with band energies (8 atoms, 60 k-points, with a search for the band edges over many further k-points): 14 s on 16 vCPUs (AMD EPYC).", "Together these used 3.4 vCPU-hours."]}}